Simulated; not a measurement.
{"reaction": "BiMeCl2 → BiCl2 + Me", "what": "Loss of Me from dichloro(methyl)bismuth as a radical, in the gas", "ligands": {"Me": "methyl"}, "about": "Each species is calculated as one uncharged molecule in vacuum, in its lowest form found, whatever its form in a real solid, liquid or vapour. Molecules are chosen to fill series, and some have never been made.", "series": ["Loss of Me from MMeCl2 as a radical, in the gas", "Loss of X from BiCl2X as a radical, in the gas", "Loss of Me from BiMeZ2 as a radical, in the gas"], "method": {"program": "The DFT code, in Gaussian basis sets, with all electrons and scalar relativity (X2C).", "structures": "Shapes, conformers and spins were searched with the learned potential OrbMol-v2. The lowest few of each spin were then relaxed in PBE0-D3(BJ), which also gave the harmonic vibrations. That used x2c-TZVPPall on C and H, and the energies' basis on other atoms.", "energies": "Single points on those structures, each with a search for lower electronic states, in x2c-TZVPPall (quadruple zeta from K on) with added diffuse functions, and with no counterpoise correction. Open shells are unrestricted, and so is a singlet where that lowers it. Each species has the spin that is lowest in ωB97M-V, which is the main method. ωB97M(2) is a double hybrid.", "CCSD(T)": "On restricted Hartree–Fock orbitals, in x2c-TZVPPall, plus MP2's change on going to x2c-QZVPPall with added diffuse functions. Hf to Hg instead have cc-pwCVTZ-PP and cc-pwCVQZ-PP, with core potentials. The valence is correlated, with any shells just under it, and the rest is frozen. It isn't extrapolated to a complete basis.", "thermal_terms": "An ideal gas at 1 bar, of rigid rotors with PBE0-D3(BJ)'s unscaled harmonic vibrations. The entropy of modes under about 100 cm⁻¹ is damped by Grimme's formula. Only one conformer counts, so entropies and free energies of floppy molecules are rough. All the methods share these terms, and the spin–orbit shift.", "charges_and_bond_orders": "Intrinsic charges and spin populations come from the DFT code's own form of intrinsic atomic orbitals, and bond orders are Wiberg–Mayer indices in similar orbitals.", "spin_orbit_coupling": "Its shift is that of self-consistent two-component PBE0, in a triple-zeta basis with spin–orbit core potentials on heavy atoms. A light degenerate radical has its first-order lowering instead, and a free F, Cl or Br atom has its hydride's shift plus that lowering (an atom's from the DFT code's built-in PBE atom)."}, "check_against_measurements": "This reaction counts as unchecked, as the check had too few cases like it. On 36 measured main-group bond enthalpies (nearly all to H, halogens or alkyls, and none of them to Ga or In), ωB97M-V is off by a mean of 10 kJ/mol (3.1%), and passes the marks that were set beforehand.", "check_of_the_search": "Of 139 random reactions that were searched again, with 2.5 times the effort and other random starts, 0 of 263 species and 2 of 32 saddles came out over 4 kJ/mol lower. The largest fall in a barrier was 41 kJ/mol (13%). The reaction enthalpies moved by a mean of 0.1 kJ/mol (0.04%). That leaves out 1 whose repeat hadn't ended.", "products_less_reactants": {"enthalpy_at_298_K_kJ_per_mol": {"ωB97M-V": 208.7, "PBE0-D3(BJ)": 207.1, "r²SCAN-D4": 192.5, "ωB97M(2)": 215.3, "CCSD(T)": 211.3}, "agreement": "The 5 values agree on its sign. They span 23 kJ/mol, or 11% of ωB97M-V's.", "its_parts_kJ_per_mol": {"ωB97M-V electronic energy": 235.5, "spin–orbit shift": -14.1, "PBE0-D3(BJ) zero-point energy": -16.5, "heating to 298 K": 3.8}, "PBE0-D3(BJ)_entropy_at_298_K_J_per_mol_K": 149, "ωB97M-V_Gibbs_energy_at_1_bar_kJ_per_mol": {"298 K": 164, "500 K": 133, "700 K": 103}, "D3(BJ)_dispersion's_part_of_PBE0's_value_kJ_per_mol": 8.2}, "the_broken_bond_in_PBE0-D3(BJ)": {"ligand": "Me", "distances_Å": {"Bi–C": 2.228}, "bond_order": 0.95, "relaxed_force_constant_N_per_m": 190, "ligand's_intrinsic_charge_e": -0.2, "ligand's_Bader_charge_e": -0.26, "electronic_energy_to_part_the_unrelaxed_fragments_kJ_per_mol": 259, "their_relaxation_afterwards_kJ_per_mol": {"the rest": 0, "the ligand": -25}}, "ceilings_on_the_rate": {"method": "A rough ceiling, as no path was searched: the equilibrium constant, times the rate at which the two products would rejoin if every collision of hard spheres 5 Å across did so, and at most kT/h. A barrier to rejoining, a change of spin or the need to line up makes the real rate lower, perhaps by powers of ten. It's the forward rate alone, in the high-pressure limit, so a small molecule at a reactor's pressure can be far slower, and a surface far faster. The rates aren't checked against measurements, and an error of 10 kJ/mol changes one 8-fold at 300 °C. The methods share their entropies, whose error can be tenfold too, and isn't in the spread.", "200 °C": {"log10_of_the_rate_per_s": {"ωB97M-V": -5.2, "PBE0-D3(BJ)": -5.0, "r²SCAN-D4": -3.4, "ωB97M(2)": -5.9, "CCSD(T)": -5.5}, "spread_across_methods_in_powers_of_ten": 2.5, "in_ωB97M-V": {"set_by": "the products' parting", "ΔH_kJ_per_mol": 208, "log10_of_the_prefactor_of_exp(−ΔH/RT)_per_s": 17.8}}, "300 °C": {"log10_of_the_rate_per_s": {"ωB97M-V": -1.2, "PBE0-D3(BJ)": -1.0, "r²SCAN-D4": 0.3, "ωB97M(2)": -1.8, "CCSD(T)": -1.4}, "spread_across_methods_in_powers_of_ten": 2.1, "in_ωB97M-V": {"set_by": "the products' parting", "ΔH_kJ_per_mol": 208, "log10_of_the_prefactor_of_exp(−ΔH/RT)_per_s": 17.7}}, "400 °C": {"log10_of_the_rate_per_s": {"ωB97M-V": 1.6, "PBE0-D3(BJ)": 1.7, "r²SCAN-D4": 2.9, "ωB97M(2)": 1.1, "CCSD(T)": 1.4}, "spread_across_methods_in_powers_of_ten": 1.8, "in_ωB97M-V": {"set_by": "the products' parting", "ΔH_kJ_per_mol": 207, "log10_of_the_prefactor_of_exp(−ΔH/RT)_per_s": 17.7}}}, "species": [{"species": "BiMeCl2", "name": "dichloro(methyl)bismuth", "formula": "CH3BiCl2", "spin": "singlet", "starts_relaxed": {"by the learned potential": 24, "by DFT, until clearly higher": 3}, "in_PBE0-D3(BJ)": {"bonds_to_the_centre": [{"ligand": "Me", "count": 1, "distances_Å": {"Bi–C": 2.228}, "bond_order": 0.95, "relaxed_force_constant_N_per_m": 190, "ligand's_intrinsic_charge_e": -0.2}, {"ligand": "Cl", "count": 2, "distances_Å": {"Bi–Cl": 2.442}, "bond_order": 0.82, "relaxed_force_constant_N_per_m": 191, "ligand's_intrinsic_charge_e": -0.41}], "angles_degrees": {"C–Bi–Cl": [93], "Cl–Bi–Cl": [99]}, "centre's_charge_e": {"intrinsic": 1.03, "Bader": 1.36}, "dipole_moment_D": 4.01, "highest_filled_level_eV": -7.75, "orbital_gap_eV": 5.82, "zero_point_energy_kJ_per_mol": 99.4, "entropy_at_298_K_J_per_mol_K": 365, "strongest_harmonic_infrared_bands_[cm⁻¹,km/mol]": [[320, 68], [336, 30], [490, 17], [746, 11], [1436, 13]], "atoms_Å": "Bi 0.000 0.000 0.000; C -1.155 0.788 1.735; H -1.620 -0.047 2.260; H -1.911 1.483 1.372; H -0.448 1.299 2.385; Cl 1.095 2.142 -0.416; Cl 1.699 -1.026 1.423"}}, {"species": "BiCl2", "name": "bismuth dichloride", "formula": "BiCl2", "spin": "doublet", "⟨S²⟩_in_ωB97M-V": 0.753, "starts_relaxed": {"by the learned potential": 8, "by DFT, until clearly higher": 3}, "in_PBE0-D3(BJ)": {"bonds_to_the_centre": [{"ligand": "Cl", "count": 2, "distances_Å": {"Bi–Cl": 2.427}, "bond_order": 0.91, "relaxed_force_constant_N_per_m": 201, "ligand's_intrinsic_charge_e": -0.38}], "angles_degrees": {"Cl–Bi–Cl": [99]}, "centre's_charge_e": {"intrinsic": 0.76, "Bader": 1.06}, "centre's_intrinsic_spin_population": 0.92, "dipole_moment_D": 3.56, "highest_filled_level_eV": -6.25, "orbital_gap_eV": 2.89, "zero_point_energy_kJ_per_mol": 4.7, "entropy_at_298_K_J_per_mol_K": 319, "strongest_harmonic_infrared_bands_[cm⁻¹,km/mol]": [[106, 2], [327, 71], [347, 27]], "atoms_Å": "Bi 0.000 0.000 0.000; Cl 1.203 -1.969 0.754; Cl -2.207 -0.580 0.827"}}, {"species": "Me", "name": "methyl radical", "formula": "CH3", "smiles": "[CH3]", "spin": "doublet", "⟨S²⟩_in_ωB97M-V": 0.753}], "run_times": ["search over shapes, conformers and spins, with the learned potential OrbMol-v2, 3 runs (3 to 7 atoms): 9 to 25 s each on 4 vCPUs (AMD EPYC).", "PBE0-D3(BJ) relaxations and vibrations, in the DFT code, 3 runs (3 to 7 atoms): 14 to 465 s each on 4 vCPUs (AMD EPYC, Intel Xeon).", "single points in four functionals, with PBE0's charges and bond orders, in the DFT code, 3 runs (3 to 7 atoms): 15 to 120 s each on 4 vCPUs (AMD EPYC).", "PBE0 single points without and with spin–orbit coupling, in the DFT code, 3 runs (3 to 7 atoms): 3 to 20 s each on 4 vCPUs (AMD EPYC).", "CCSD(T) in a triple-zeta basis, and MP2 in a quadruple-zeta one, in the DFT code (7 atoms): 23 s on 16 vCPUs (AMD EPYC).", "CCSD(T) in a triple-zeta basis, and MP2 in a quadruple-zeta one, in the DFT code (3 atoms): 29 s on 8 vCPUs (AMD EPYC).", "CCSD(T) in a triple-zeta basis, and MP2 in a quadruple-zeta one, in the DFT code (4 atoms): 4 s on 4 vCPUs (AMD EPYC).", "PBE0-D3(BJ) single points of the two unrelaxed fragments, in the DFT code (3 atoms): 13 s on 4 vCPUs (AMD EPYC)."]}